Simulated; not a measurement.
{"kind": "a ferroelectric domain wall's energy and its barrier to moving", "material": "HfO₂", "phase": "the polar orthorhombic phase (Pca2₁), with its long axis a, its polar and spacer layers of oxygen stacked along b, and its polar axis c. Its non-polar parent is taken as the cubic fluorite", "condition": "a bulk crystal strained across its polar axis, by +3% along a and 0% along b, with c relaxed, as in a film", "wall": "180° wall on (010), with the tetragonal pattern reversed and the polar layers in register, which is locally Pbca", "domains": "B is A under the operation (a,b,−c) about a cation's site of the cubic fluorite. The tetragonal pattern is the oxygen columns' alternating shift along a.", "route": "As the wall moves, the threefold oxygens pass through the cations' plane, into the next tetrahedron along c. A layer that is half switched shears towards the monoclinic phase, and isn't counted as a form of this wall.", "method": "Plane-wave PAW DFT at 0 K, with no applied field and no zero-point energy, in our DFT code, whose builds are named with the runs below. The main method is r²SCAN+rVV10, on whose forces the structures were relaxed. The periodic cell has 132 sites and two walls, and is 55 Å long. Its first two vectors are the single domain's, and its third was free, under that domain's own stress, so that the energies are enthalpies. The two domains were joined at a plane and relaxed, from 1 start. The learned potential PET-MAD then relaxed 15 shaken or shifted copies of one wall, and found no other low form that passed our tests, which bar a sheared one. The step is a climbing elastic band of 9 images, on which one wall moves by 5.02 Å to its next like place, everywhere at once. PET-MAD relaxed 4 starting paths, and DFT 2 of them, with steps that the potential proposed. The barrier counts from the wall's own form, and a band can pass a monoclinic layer that lies lower than its images show. For those starts and steps, a rough term for long-range electric fields was added to the potential. All that was done again in r²SCAN and PBEsol, each from its own relaxed crystal. The values in LDA and HSE06 are single points on the main method's structures, stretched to each one's own lattice, which tend to agree better than separate relaxations would. Our DFT code's energies are on a 4×4×1 k-mesh through Γ, where the relaxations had it shifted, at a cutoff of 540 eV (510 in HSE06). Its search for lower electronic states was on for each of those points, which were closed shells, without spin. A real wall moves far more easily, by small nuclei and with the help of heat.", "numerical_checks": "In a few early wurtzites and PbTiO₃, VASP's wall energies and barriers on the same structures lay within 3% of these. In 19 walls a search three times as wide changed no energy by over 0.1%, and lowered no barrier by over 3.4 mJ/m² (7%). In short cells of 17 wurtzites and PbTiO₃ the RPA's wall energies lay 3 to 14% over r²SCAN's, and its barriers within 9%. In AgI, CuI and CuBr its energies were 25 to 290% higher, and its barriers up to 41%. In nine fluorites its energies lay within 3%, but for the Pbca wall's, which were about 10 mJ/m² (35 to 71%) lower, and its barriers were up to 54% higher. In longer cells GaN's values moved by under 1%, and the energy and barrier of PbTiO₃'s 90° wall by 1.5 and 11%.", "series": ["The 180° wall on (010), with the tetragonal pattern reversed and the polar layers in register, which is locally Pbca, moving so that the threefold oxygens pass through the cations' plane, into the next tetrahedron along c, in bulk HfO₂ that is strained across its polar axis, changing the strain along a"], "lab_check": "No measured wall energy, barrier or binding energy was found for HfO₂ or ZrO₂, so these values are unchecked. Of the first twelve 180° walls calculated in Hf₀.₅Zr₀.₅O₂, the main method's lowest is the one that is locally Pbca, which is the one that has been imaged (PMC8814215). That is a weak test, since earlier calculations agree. A preprint's line scans find more La at two of HfO₂'s walls than in the domains (arXiv:2603.15041), and our mark, set beforehand, was that La paired with a vacancy binds by over 0.05 eV at more than half of the walls. It does so at four of the six that were calculated, one of them by only 0.07 eV, and the other two give no binding, since the vacancy hops. That too is weak, as it tests only a sign, and our rule for telling a hop was settled after those runs.", "wall_energy_mJ_per_m2": {"r²SCAN+rVV10": 5.2, "r²SCAN": 28.1, "PBEsol": 7.5, "LDA": -13.8, "HSE06": 36.7}, "barrier_to_one_step_mJ_per_m2": {"r²SCAN+rVV10": 235.5, "r²SCAN": 251.2, "PBEsol": 230.9, "LDA": 230.6, "HSE06": 276.0}, "agreement": "The methods disagree on the sign of the wall's energy, and span 138% of the largest value. The methods agree on the sign of the barrier, and span 16% of the largest value.", "frame": "The wall lies in the xy plane, with the domain A above it and B below, and a step moves it upwards, so that B grows. From the non-polar parent, A's cations are shifted against its anions towards +x, and B's towards −x, and at a 90° wall both towards +z as well. A row is a line of atoms along x.", "in_r²SCAN+rVV10": {"single_domain": {"lattice_Å": {"a": 5.388, "b": 5.018, "c": 5.007}, "tensile_stress_GPa": {"a": 9.7, "b": 2.9, "c": 0.0}, "change_of_polarisation_as_the_wall_passes_by_Berry_phases_µC_per_cm2": 142.9}, "expansion_across_the_wall_pm": -5, "offset_of_A's_cation_lattice_from_B's_along_x_and_y_pm": [-11, 0], "rows_across_the_wall": {"columns": "element, height above the wall (Å), shift along x (Å) from the middle of its four cations in the cubic parent", "rows": ["O -7.5 0.554", "O -7.5 0.557", "O -5.0 -0.017", "O -5.0 -0.016", "O -2.5 0.593", "O -2.5 0.607", "O 0.0 0.014", "O 0.0 -0.015", "O 2.5 -0.607", "O 2.5 -0.593", "O 5.0 0.016", "O 5.0 0.017", "O 7.5 -0.556", "O 7.5 -0.554"]}, "bonds_and_charges": {"about": "An ion's neighbours are the counter-ions within 1.27 times the mean of its three shortest bonds.", "in_a_domain": {"O": {"least_and_most_Bader_charge": [-1.37, -1.36]}, "Hf": {"ions_by_number_of_neighbours": {"7": 4}, "shortest_mean_longest_bond_Å": [2.03, 2.16, 2.312], "least_and_most_Bader_charge": [2.73, 2.73]}}, "within_2.9_Å_of_the_wall": {"O": {"least_and_most_Bader_charge": [-1.37, -1.36]}, "Hf": {"ions_by_number_of_neighbours": {"7": 4}, "shortest_mean_longest_bond_Å": [2.033, 2.157, 2.218], "least_and_most_Bader_charge": [2.73, 2.73]}}, "the_same_at_the_top_of_the_step": {"Hf": {"ions_by_number_of_neighbours": {"6": 2, "7": 4}, "shortest_mean_longest_bond_Å": [2.012, 2.148, 2.247], "least_and_most_Bader_charge": [2.72, 2.73]}, "O": {"least_and_most_Bader_charge": [-1.38, -1.36]}}}, "step": {"wall's_area_in_the_cell_Å2": 27.0, "images'_energies_meV": [0, 7, 35, 225, 396, 58, 397, 223, 32, 6, 0], "share_of_the_step's_dipole_by_formal_charges": [0.0, 0.01, 0.02, 0.13, 0.28, 0.5, 0.73, 0.87, 0.98, 0.99, 1.0], "furthest_move": "O, by 1.19 Å", "order": "The cell's 2 moving rows go partly out of step."}}, "in_r²SCAN": {"lattice_Å": {"a": 5.404, "b": 5.03, "c": 5.028}, "tensile_stress_GPa": {"a": 8.7, "b": 2.6, "c": 0.0}, "change_of_polarisation_as_the_wall_passes_by_Berry_phases_µC_per_cm2": 148.5}, "in_PBEsol": {"lattice_Å": {"a": 5.385, "b": 5.018, "c": 5.003}, "tensile_stress_GPa": {"a": 9.2, "b": 2.8, "c": 0.0}, "change_of_polarisation_as_the_wall_passes_by_Berry_phases_µC_per_cm2": 142.2}, "band_edges": {"about": "On the k-mesh, with the potentials lined up in the middles of the domains.", "r²SCAN+rVV10": {"gap_of_a_single_domain_eV": 4.989, "gap_of_the_cell_with_walls_eV": 4.867, "shifts_of_its_valence_and_conduction_edges_eV": [0.0, -0.12]}, "HSE06": {"gap_of_a_single_domain_eV": 6.126, "gap_of_the_cell_with_walls_eV": 5.988, "shifts_of_its_valence_and_conduction_edges_eV": [0.0, -0.14]}}, "structure_in_r²SCAN+rVV10": {"about": "The atoms within 5.5 Å of the plane where the domains were joined, in Å.", "cell": [[5.007, 0.0, 0.0], [0.0, 5.388, 0.0], [0.0, 0.0, 55.099]], "atoms": ["O 1.294 1.468 -4.809", "O 3.798 1.227 -4.808", "O 1.295 4.165 -5.193", "O 3.798 3.918 -5.193", "Hf 0.062 2.881 -3.834", "Hf 2.565 -0.187 -3.834", "O -0.615 1.999 -2.121", "O 1.889 0.695 -2.121", "O -0.601 4.694 -2.871", "O 1.902 3.389 -2.871", "Hf 0.026 0.193 -1.152", "Hf 2.530 2.502 -1.152", "O 1.270 1.413 0.220", "O 3.773 1.281 0.220", "O 1.241 3.976 -0.225", "O 3.744 4.107 -0.225", "Hf -0.018 2.887 1.147", "Hf 2.485 -0.192 1.147", "O 0.609 1.999 2.865", "O 3.112 0.695 2.865", "O 0.622 4.693 2.115", "O 3.126 3.389 2.115", "Hf -0.054 0.187 3.829", "Hf 2.449 2.506 3.828", "O 1.216 1.223 5.188", "O 3.720 1.471 5.188", "O 1.217 3.920 4.803", "O 3.720 4.162 4.804"]}, "run_times": ["r²SCAN+rVV10 relaxation of the unit cell in our DFT code, with starts or steps proposed by the learned potential PET-MAD, and its Berry phases, 2 runs (12 atoms): 73 to 79 s each on 8 vCPUs (AMD EPYC).", "r²SCAN+rVV10 relaxations and elastic bands of a clean wall in our DFT code, with starts or steps proposed by the learned potential PET-MAD and a rough term for long-range fields (132 atoms): 7,092 s on 16 vCPUs (AMD EPYC).", "r²SCAN+rVV10 single points in our DFT code, with a search for lower electronic states (132 atoms): 2,067 s on 16 vCPUs (AMD EPYC).", "LDA relaxation of the unit cell in our DFT code, with starts or steps proposed by the learned potential PET-MAD, and its Berry phases, 2 runs (12 atoms): 55 to 171 s each on 8 vCPUs (AMD EPYC, Intel Xeon).", "LDA single points in our DFT code, with a search for lower electronic states (132 atoms): 224 s on 16 vCPUs (AMD EPYC).", "HSE06 relaxation of the unit cell in our DFT code, with starts or steps proposed by the learned potential PET-MAD, 2 runs (12 atoms): 63 to 135 s each on 8 vCPUs (AMD EPYC).", "HSE06 single points in our DFT code, with a search for lower electronic states (132 atoms): 6,242 s on 60 vCPUs (Intel Xeon).", "r²SCAN relaxation of the unit cell in our DFT code, with starts or steps proposed by the learned potential PET-MAD, and its Berry phases, 2 runs (12 atoms): 61 to 83 s each on 8 vCPUs (AMD EPYC).", "r²SCAN relaxations and elastic bands of a clean wall in our DFT code, with starts or steps proposed by the learned potential PET-MAD and a rough term for long-range fields (132 atoms): 13,546 s on 16 vCPUs (AMD EPYC 9755).", "r²SCAN single points in our DFT code, with a search for lower electronic states (132 atoms): 961 s on 16 vCPUs (Intel Xeon).", "PBEsol relaxation of the unit cell in our DFT code, with starts or steps proposed by the learned potential PET-MAD, and its Berry phases, 2 runs (12 atoms): 63 to 91 s each on 8 vCPUs (AMD EPYC).", "PBEsol relaxations and elastic bands of a clean wall in our DFT code, with starts or steps proposed by the learned potential PET-MAD and a rough term for long-range fields (132 atoms): 5,712 s on 16 vCPUs (AMD EPYC).", "PBEsol single points in our DFT code, with a search for lower electronic states (132 atoms): 609 s on 16 vCPUs (Intel Xeon)."]}